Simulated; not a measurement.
{"formula": "Y2RhZn", "space_group": "P4/mmm", "property": "Bader charges", "method": {"name": "r²SCAN, with Bader's analysis of the density", "program": "our DFT code", "known_error": "In our tests on over 100 crystals, our DFT code's and VASP's mean charges of an element differed by 0.01 e in the median, and by about 0.3 e at most, in perchlorates, where our DFT code's match a calculation with all the electrons."}, "notes": ["A Bader charge is not an oxidation state: in a salt it's usually smaller, and in an alloy it also counts how the atoms share the space.", "Our own script averages the atoms' charges, and gives any maximum of the density on a bond between two like atoms of a non-metal or metalloid to those atoms.", "Electrons between the atoms, as in an electride, count as an atom's unless the density has a maximum there."], "structure": {"cell": {"a": 3.483, "c": 7.018}, "sites": [["Y", "2g", 0, 0, 0.2375], ["Rh", "1c", 0.5, 0.5, 0], ["Zn", "1d", 0.5, 0.5, 0.5]], "relaxed_in": "r²SCAN", "starting_structure": "a calculated one from the Alexandria database"}, "values": {"mean_charges_e": {"Y": 1.56, "Rh": -1.86, "Zn": -1.25}, "mean_basin_volumes_Å3": {"Y": 16.0, "Rh": 27.5, "Zn": 25.7}}, "ground_state": {"method": "r²SCAN", "program": "our DFT code", "energy_above_hull_meV_per_atom": 20, "magnetic_order": "none"}, "notes_on_the_results": {"notes": ["The remaining notes are on the crystal's structure and ground state.", "The crystal's relaxation began in space group Pmmm with 4 atoms in the primitive cell, and ended within 0.03 Å of the higher symmetry of space group P4/mmm.", "Another structure of this formula, one from Alexandria in space group P2_1/m, lies 11 meV per atom below the crystal."]}, "run_times": {"this_property": ["Our DFT code, r²SCAN single point with Bader charges (4 atoms, 2,548 k-points): 34 s on 4 vCPUs (AMD EPYC)."]}}